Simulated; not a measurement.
{"formula": "B2TeO5", "space_group": "C2/c", "property": "electric field gradients and quadrupole couplings", "method": {"name": "r²SCAN+rVV10", "program": "dft", "known_error": "In our tests on 74 crystals, 83 quadrupole couplings of various elements lay typically 10% from the measured ones, and within 25% four times in five, though small ones can be far off."}, "notes": ["The gradients are for atoms at rest. Vzz is the tensor's principal value of largest size. A coupling is the size of eQVzz/h, for the isotope's tabulated quadrupole moment Q (Stone, IAEA, INDC(NDS)-0833, 2021). A site's number counts its element's sites in the structure's order.", "Spin–orbit coupling is left out, which can move the gradients at and beside Te. In our tests it moved some heavy elements' by next to nothing, and Bi's in Bi₂Se₃ by over half.", "The remaining notes are on the crystal's structure and ground state.", "The gap in r²SCAN+rVV10 is typically 20 to 30% too narrow, by our tests."], "structure": {"cell": {"a": 9.459, "b": 10.021, "c": 9.018, "beta": 102.92}, "sites": [["B", "8f", 0.1142, 0.2142, 0.1539], ["B", "8f", 0.17, 0.4152, 0.0294], ["Te", "8f", 0.1856, 0.0879, 0.6384], ["O", "8f", 0.0771, 0.0857, 0.115], ["O", "8f", 0.0911, 0.3027, 0.0299], ["O", "8f", 0.1502, 0.4887, 0.8969], ["O", "8f", 0.1735, 0.2564, 0.2972], ["O", "8f", 0.2235, 0.0407, 0.8509]], "relaxed_in": "r²SCAN+rVV10", "starting_structure": "a calculated one from the Alexandria database"}, "values": {"sites": {"B1": {"Vzz_1e21_V_per_m2": 2.62, "asymmetry": 0.29, "Vzz_axis": "at 88° to its shortest bond (to O)", "isotope": "11B", "quadrupole_coupling_size_MHz": 2.57, "highest_NQR_line_MHz": 1.31}, "B2": {"Vzz_1e21_V_per_m2": 2.55, "asymmetry": 0.21, "Vzz_axis": "at 88° to its shortest bond (to O)", "isotope": "11B", "quadrupole_coupling_size_MHz": 2.51, "highest_NQR_line_MHz": 1.26}, "Te": {"Vzz_1e21_V_per_m2": -43.3, "asymmetry": 0.2}, "O1": {"Vzz_1e21_V_per_m2": 9.65, "asymmetry": 0.74, "isotope": "17O", "quadrupole_coupling_size_MHz": 5.98, "highest_NQR_line_MHz": 1.65}, "O2": {"Vzz_1e21_V_per_m2": 8.15, "asymmetry": 0.55, "isotope": "17O", "quadrupole_coupling_size_MHz": 5.05, "highest_NQR_line_MHz": 1.44}, "O3": {"Vzz_1e21_V_per_m2": 10.9, "asymmetry": 0.47, "isotope": "17O", "quadrupole_coupling_size_MHz": 6.75, "highest_NQR_line_MHz": 1.95}, "O4": {"Vzz_1e21_V_per_m2": 7.65, "asymmetry": 0.76, "isotope": "17O", "quadrupole_coupling_size_MHz": 4.74, "highest_NQR_line_MHz": 1.3}, "O5": {"Vzz_1e21_V_per_m2": 10.8, "asymmetry": 0.25, "isotope": "17O", "quadrupole_coupling_size_MHz": 6.69, "highest_NQR_line_MHz": 1.98}}}, "ground_state": {"method": "r²SCAN+rVV10", "program": "dft", "energy_above_hull_meV_per_atom": 90, "magnetic_order": "none"}, "notes_on_the_results": {"notes": ["By Löwdin's projections, B1's p orbital along the axis of Vzz holds 0.50 electrons, and the two across it 0.62 each on average; B2's p orbital along the axis of Vzz holds 0.51 electrons, and the two across it 0.61 each on average. These counts move charge from anions to cations, so they compare only between sites with like neighbours, and to about 0.03 electron. In our tests an imbalance of under 0.2 electron followed the gradient poorly."]}, "run_times": {"this_property": ["r²SCAN+rVV10 single point with electric field gradients (32 atoms, 100 k-points): 16 s on 16 vCPUs (AMD EPYC).", "r²SCAN+rVV10 single point (32 atoms, 100 k-points): 23 s on 16 vCPUs (AMD EPYC).", "Together these used 10 vCPU-minutes."]}}